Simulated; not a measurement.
{"property": "core-level binding energies and their shifts (XPS)", "surface": "bare TiN(100)", "species": "What this step leaves on the surface.", "step": "Dissociative adsorption, on bare TiN(100): SiH₃(NSi₂H₆) dissociates at its bond to NSi₂H₆", "equation": "SiH₃(NSi₂H₆) → SiH₃* + NSi₂H₆*", "notation": "A star marks what is bound to the surface. NSi₂H₆ is disilylamido.", "molecules": ["SiH₃(NSi₂H₆), trisilylamine (TSA)"], "structure_from": "r²SCAN+rVV10 in our DFT code relaxed it, after a search with a learned potential. In that functional the step's energy is -1.86 eV, where a negative one is downhill. That doesn't show that the step occurs, and the product may have lower forms.", "series": ["Core levels after a step on several surfaces: SiH₃(NSi₂H₆) dissociates at its bond to NSi₂H₆, changing the surface", "Core levels after a step on bare TiN(100): SiH₃L dissociates at its bond to L, changing the ligand L"], "slab": "The slab was cut from the bulk crystal, with 4 atomic layers. The lowest 2 are held at the bulk's places. Here its cell has 52 Ti, 53 N, 3 Si and 9 H in all, on 1.16 nm², which makes 0.86 of the added species per nm².", "definition": "A binding energy is the energy that takes one electron out of that atom's core shell, with the other electrons relaxed and the nuclei held, as in the main line of an X-ray photoelectron spectrum (XPS). It counts from the Fermi level. For a shift from a gas, the clean face's work function is added. A shift is this line less the other, so that a positive one is a higher binding energy. Its initial-state part is the change in the depth of the shell's Kohn–Sham level without a hole, and its final-state part is the rest, which is negative where the hole is better screened. Satellites, multiplets and vibrations are left out.", "method": "Plane-wave PAW DFT in VASP 6.6.1, in r²SCAN, RPBE and PBEsol, all on that one structure, with a cutoff of 450 eV, real-space projectors, Gaussian smearing of 0.15 eV, a Γ-centred 3×3 mesh, and the Coulomb kernel cut off across the vacuum. The PAW files are Ti_sv, N_GW, Si_GW and H. Each energy is the difference of two self-consistent total energies, with and without the hole (ΔSCF). The hole is spherical and has no spin, and the rest of the core is frozen. The runs have no spin. The electron goes to the Fermi level. Our own classical correction, for a charge and its mirror image with the calculated dipole, takes out the repulsion of the hole's periodic images. Charges are Bader's, from critic2, and count the hole's own. They're only a rough guide to a shift, since a hole makes its atom's basin swell, and the border between two atoms of one element moves easily. So a species' gain of Bader electrons overstates what the hole draws from the slab, most of all where its atom is bonded to the surface. A bond here is a distance within about 0.4 Å of the sum of two covalent radii. For H that is 0.3 Å, so a line's fragment may be named without an H that bridges to the surface.", "scale": "The calculation gives only differences, so each functional is made to match one measured line of each element, which no shift depends on: Si 2p3/2 at 107.1 eV in SiH4 gas (our estimate from the 107.3 eV that Ozaki et al., 2016 give for Si 2p, which we take for the doublet's centre); N 1s at 405.52 eV in NH3 gas (as given by Jana and Herbert, 2023); Ti 2p3/2 at 453.8 eV from the Fermi level in titanium (as given by the X-Ray Data Booklet).", "known_errors": "Our lab check was on faces of metals, clean and with atoms or small molecules. r²SCAN missed 19 measured shifts of the substrate's own top atoms by 0.07 eV on average, or 20% of their mean size (RPBE by 0.06 eV and PBEsol by 0.06 eV), and by 0.1 at most, and had the right sign in 15 of the 15 of 0.2 eV or more. It missed 34 binding energies by 0.20 eV on average, or 0.05% (RPBE by 0.26 eV and PBEsol by 0.27 eV), and by 0.7 at most. In a change of those from one species or surface to another it missed by 0.29 eV, or 23% of the changes' mean size. That met our own marks. It had no case like this one, with such a species on this sort of substrate, so these values' errors may be larger. The scale of Ti is set in a metallic crystal, and carries over to other materials less well. On such scales r²SCAN's binding energies of gases were off from measurements by -0.1 to +0.1 eV for Sn, -1.2 to -0.3 eV for Ti, -1.1 to -0.3 eV for Cr, +0.3 to +0.4 eV for Fe and +0.2 to +0.9 eV for Co (at most 0.3%), and no other element was tested. A distance between such a line and another element's has that error too, and shifts between like compounds should be surer. On the molecules by which we chose the PAW files, r²SCAN's shifts differed on average from those of all-electron PySCF, whose whole core relaxes, by 0.18 eV for Si (7%; 6 molecules; 0.11 eV in the final-state part alone), 0.04 eV for N (1%; 8 molecules; 0.02 eV in the final-state part alone) and 0.09 eV for Ti (3%; 3 molecules; 0.10 eV in the final-state part alone). In tests on Al, Cu or Ru, a line moved by 0.02 eV on average and 0.07 at most with the holes twice as far apart, at the same coverage (6 holes, in PBEsol); by 0.01 eV on average and 0.02 at most with a finer k-mesh (6 holes, in PBEsol); by 0.04 eV on average and 0.14 at most with a cutoff of 600 eV and exact projectors (6 holes, in r²SCAN). At the top of a tall species the holes' distance moved one by 0.11 eV. No thicker slab of a metal was tested. No shift of a surface species from a free molecule was checked against measurements, and such a one also has the error of the face's vacuum level. The lines are for this coverage, and include the field of the species in the other cells. In three PBEsol tests outside metals, a quarter of the coverage moved a line by 0.14 to 0.37 eV, or 14 to 27% of the species' change to the vacuum level. A line also depends on its structure: bonds 0.02 Å shorter moved one molecule's Hf 4f by 0.22 eV.", "doubts_on_the_structure": ["The program warned of the electronic state or energy of the lowest product (density in vacuum)."], "substrate": {"about": "Its own lines are of a hole in a supercell of 128 atoms of the bulk crystal, at the slab's calculated lattice. The scales' crystals have lattices of their own, so even a pure metal's line can differ a little from the one that sets its scale.", "binding_energy_eV": {"Ti 2p3/2": {"r²SCAN": 454.73, "RPBE": 454.75, "PBEsol": 454.76}, "N 1s": {"r²SCAN": 397.22, "RPBE": 397.22, "PBEsol": 397.43}}, "clean_face's_work_function_eV": {"r²SCAN": 2.71, "RPBE": 2.63, "PBEsol": 2.91}, "work_function_with_the_species_in_r²SCAN_eV": 3.19}, "lines": [{"line": "Si 2p3/2", "atom": "Si1", "which_is": "Si in SiH3, bonded to 3 H, and to N of the surface", "atoms_like_it_with_itself": 1, "bond_lengths_ang": {"H": [1.49, 1.49, 1.56], "surface N": [1.73]}, "height_over_the_clean_face's_outermost_heavy_atom_ang": 1.8, "binding_energy_eV": {"r²SCAN": 101.79, "RPBE": 101.66, "PBEsol": 101.58}, "shifts": [{"from": "free SiH3(NSi2H6)'s Si bonded to 3 H and N", "eV": {"r²SCAN": -2.66, "RPBE": -2.79, "PBEsol": -2.62}, "initial-state_part_in_r²SCAN_eV": -0.05, "final-state_part_in_r²SCAN_eV": -2.61}], "in_r²SCAN": {"bader_charge_without_and_with_the_hole_e": [2.71, 1.88], "species'_gain_of_bader_electrons_with_the_hole": 0.81, "correction_for_the_hole's_images_already_included_eV": -0.01}}, {"line": "N 1s", "atom": "N2", "which_is": "N in H6NSi2, bonded to 2 Si, and to Ti of the surface", "atoms_like_it_with_itself": 1, "bond_lengths_ang": {"Si": [1.71, 1.71], "surface Ti": [2.18]}, "height_over_the_clean_face's_outermost_heavy_atom_ang": 2.1, "binding_energy_eV": {"r²SCAN": 397.75, "RPBE": 397.68, "PBEsol": 397.8}, "shifts": [{"from": "the substrate's own line", "eV": {"r²SCAN": 0.53, "RPBE": 0.47, "PBEsol": 0.37}, "initial-state_part_in_r²SCAN_eV": -0.52, "final-state_part_in_r²SCAN_eV": 1.05}, {"from": "free SiH3(NSi2H6)'s N bonded to 3 Si", "eV": {"r²SCAN": -3.41, "RPBE": -3.49, "PBEsol": -3.3}, "initial-state_part_in_r²SCAN_eV": -1.02, "final-state_part_in_r²SCAN_eV": -2.39}], "in_r²SCAN": {"bader_charge_without_and_with_the_hole_e": [-2.16, -1.67], "species'_gain_of_bader_electrons_with_the_hole": 0.46, "correction_for_the_hole's_images_already_included_eV": -0.05}}, {"line": "Si 2p3/2", "atom": "Si3", "which_is": "Si in H6NSi2, bonded to 3 H and N", "atoms_like_it_with_itself": 2, "bond_lengths_ang": {"H": [1.49, 1.49, 1.52], "N": [1.71]}, "height_over_the_clean_face's_outermost_heavy_atom_ang": 2.7, "binding_energy_eV": {"r²SCAN": 101.75, "RPBE": 101.62, "PBEsol": 101.52}, "shifts": [{"from": "free SiH3(NSi2H6)'s Si bonded to 3 H and N", "eV": {"r²SCAN": -2.7, "RPBE": -2.83, "PBEsol": -2.68}, "initial-state_part_in_r²SCAN_eV": -0.54, "final-state_part_in_r²SCAN_eV": -2.16}], "in_r²SCAN": {"bader_charge_without_and_with_the_hole_e": [2.74, 1.98], "species'_gain_of_bader_electrons_with_the_hole": 0.54, "correction_for_the_hole's_images_already_included_eV": -0.05}}, {"line": "Ti 2p3/2", "atom": "Ti4", "which_is": "surface Ti bonded to 5 N, and to N of the species", "atoms_like_it_with_itself": 1, "bond_lengths_ang": {"N": [2.03, 2.11, 2.12, 2.14, 2.23], "species N": [2.18]}, "height_over_the_clean_face's_outermost_heavy_atom_ang": 0.0, "binding_energy_eV": {"r²SCAN": 454.9, "RPBE": 454.88, "PBEsol": 454.88}, "shifts": [{"from": "the substrate's own line", "eV": {"r²SCAN": 0.17, "RPBE": 0.13, "PBEsol": 0.12}, "initial-state_part_in_r²SCAN_eV": 0.27, "final-state_part_in_r²SCAN_eV": -0.1}], "in_r²SCAN": {"bader_charge_without_and_with_the_hole_e": [1.89, 1.5], "correction_for_the_hole's_images_already_included_eV": 0.0}}, {"line": "N 1s", "atom": "N5", "which_is": "surface N bonded to 5 Ti, and to Si of the species", "atoms_like_it_with_itself": 1, "bond_lengths_ang": {"Ti": [2.23, 2.24, 2.25, 2.25, 2.27], "species Si": [1.73]}, "height_over_the_clean_face's_outermost_heavy_atom_ang": 0.1, "binding_energy_eV": {"r²SCAN": 397.69, "RPBE": 397.62, "PBEsol": 397.8}, "shifts": [{"from": "the substrate's own line", "eV": {"r²SCAN": 0.47, "RPBE": 0.4, "PBEsol": 0.37}, "initial-state_part_in_r²SCAN_eV": 0.14, "final-state_part_in_r²SCAN_eV": 0.33}], "in_r²SCAN": {"bader_charge_without_and_with_the_hole_e": [-2.08, -1.66], "correction_for_the_hole's_images_already_included_eV": 0.0}}, {"line": "Ti 2p3/2", "atom": "Ti6", "which_is": "surface Ti bonded to 5 N and H", "atoms_like_it_with_itself": 3, "bond_lengths_ang": {"N": [2.04, 2.08, 2.11, 2.14, 2.15], "H": [2.11]}, "height_over_the_clean_face's_outermost_heavy_atom_ang": -0.1, "binding_energy_eV": {"r²SCAN": 454.77, "RPBE": 454.77, "PBEsol": 454.76}, "shifts": [{"from": "the substrate's own line", "eV": {"r²SCAN": 0.04, "RPBE": 0.01, "PBEsol": 0.01}, "initial-state_part_in_r²SCAN_eV": 0.07, "final-state_part_in_r²SCAN_eV": -0.03}], "in_r²SCAN": {"bader_charge_without_and_with_the_hole_e": [1.8, 1.43], "range_of_the_like_atoms'_initial-state_shifts_from_this_one_eV": [-0.04, 0.04], "correction_for_the_hole's_images_already_included_eV": 0.0}}], "agreement_of_the_functionals": {"shifts_whose_sign_they_agree_on": 6, "shifts_whose_sign_they_disagree_on": 0, "other_shifts_within_0.1_eV_of_zero_in_one_or_more": 1, "their_mean_span": "0.12 eV, or 9% of the shifts' mean size"}, "clean_face's_top_atoms'_binding_energies_in_r²SCAN_eV": ["N bonded to 5 Ti, 0.0 Å deep: 396.83", "Ti bonded to 5 N, 0.2 Å deep: 454.80", "N bonded to 6 Ti, 2.2 Å deep: 397.44", "Ti bonded to 6 N, 2.2 Å deep: 454.55"], "structure": {"about": "In Å, with z along the outward normal. The atoms with lines are numbered, and the rest of the species and the slab's nearest atoms follow.", "cell_ang": [[10.77, 0.0, 0.0], [0.0, 10.77, 0.0], [0.0, 0.0, 21.0]], "atoms": ["Si1 0.00 0.00 0.00", "N2 0.49 -2.47 0.29", "Si3 -0.82 -3.39 0.89", "Ti4 0.49 -2.46 -1.89", "N5 0.06 -0.28 -1.71", "Ti6 -1.19 -4.87 -1.97", "H -1.24 -0.46 0.69", "H -0.31 1.53 0.02", "H 1.31 0.05 0.71", "Si 2.06 -2.81 0.89", "H 2.98 -1.64 0.90", "H 2.02 -3.37 2.27", "H 2.81 -3.90 0.13", "H -2.12 -2.67 0.89", "H -1.08 -4.69 0.14", "H -0.57 -3.88 2.27", "Ti -0.37 1.91 -1.96", "N 0.90 -4.45 -1.90", "N -1.18 -4.84 -4.01", "N -0.77 -6.90 -1.84", "N 0.47 -2.35 -3.99", "Ti 2.99 -4.01 -1.97", "N -3.27 -5.25 -1.86", "N -1.61 -2.76 -1.89", "N 2.56 -1.93 -1.89", "Ti -2.12 -0.71 -2.00", "Ti 2.25 0.15 -2.01", "Ti 0.06 -0.29 -3.98", "N -2.44 1.37 -1.87", "N 1.73 2.20 -1.87", "Ti 0.89 -4.40 -4.01", "Ti -0.77 -6.91 -4.00", "Ti -3.25 -5.25 -4.02", "Ti -1.57 -2.76 -4.00", "Ti -2.86 -7.32 -2.01", "Ti 2.52 -1.95 -4.00", "Ti -3.68 -3.20 -2.01", "Ti 1.32 -6.48 -2.01", "N -5.73 -3.60 -1.86", "N 3.38 -6.09 -1.86"]}, "run_times": ["the ground state of a slab in VASP, in PBEsol and then RPBE and then r²SCAN (117 atoms): 2,687 s on 16 vCPUs (AMD EPYC).", "a core hole of a slab in VASP, in PBEsol and then RPBE and then r²SCAN, 6 runs (117 atoms): 2,366 to 4,171 s each on 16 vCPUs (AMD EPYC, Intel Xeon)."]}